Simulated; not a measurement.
{"formula": "Au2NbVS4", "space_group": "P-6m2", "property": "plasma frequency and Fermi velocity", "method": {"name": "r²SCAN", "program": "The DFT code and BoltzTraP2 26.3.1", "known_error": "In our tests on 28 metals, its plasma frequencies missed the measured ones by 13% in the median and were mostly too high, most of all in the magnets Fe and FeSn, at 1.7 and 2.6 times the measured."}, "notes": ["BoltzTraP2 interpolated the bands from 357 irreducible k-points. The sums over the Fermi surface are at 300 K, without spin–orbit coupling. The plasma frequency is Drude's, unscreened. All electrons are taken to have one mean free path λ, which isn't calculated. Correlations that make electrons heavier are left out.", "These are the figures of the magnetic order that is given, and can change much with that order.", "The remaining notes are on the crystal's structure and ground state.", "r²SCAN can give a metal moments that are too large, or that the real one lacks, and can choose the wrong order."], "caution": "Some of these results are doubtful; see the notes after them.", "values": {"plasma_frequency_eV": 0.4, "rms_fermi_velocity_1e5_m_per_s": 1.85, "resistivity_times_mean_free_path_1e-16_ohm_m2": 623, "lowest_plasma_frequency_eV": 0.39, "highest_plasma_frequency_eV": 0.42, "resistivity_times_mean_free_path_along_best_axis_1e-16_ohm_m2": 614, "resistivity_times_mean_free_path_along_worst_axis_1e-16_ohm_m2": 640}, "structure": {"cell": {"a": 3.319, "c": 15.202}, "sites": [["Au", "2g", 0, 0, 0.2549], ["Nb", "1c", "1/3", "2/3", 0], ["V", "1f", "2/3", "1/3", 0.5], ["S", "2g", 0, 0, 0.102], ["S", "2g", 0, 0, 0.4072]], "relaxed_in": "r²SCAN", "starting_structure": "a calculated one from the Open Quantum Materials Database"}, "ground_state": {"method": "r²SCAN", "program": "dft", "energy_above_hull_meV_per_atom": 3, "magnetic_order": "antiferromagnetic"}, "notes_on_the_results": {"notes": ["The plasma frequency is 0.39 eV in the ab plane and 0.42 along c, with a root mean square of 0.40. On their own k-mesh, these sums have 0.032 states per eV and atom at the Fermi level.", "The resistivity times λ is 614 × 10⁻¹⁶ Ω m² in the ab plane and 640 along c, with a harmonic mean of 623.", "In this method it has few carriers, whose number rests on a slight overlap of the bands, so these figures are only rough.", "The remaining notes are on the crystal's structure and ground state.", "In its magnetic order, a distortion strains the crystal by up to 0.3% and shifts atoms by up to 0.03 Å, which is averaged out in the structure that is given.", "The ground state's bands, in r²SCAN, touch or overlap only slightly, and that functional can close a real gap.", "The ground state leaves out spin–orbit coupling, which would change its few states at the Fermi level."]}, "run_times": {"this_property": ["r²SCAN single point with band energies, 5 runs (16 atoms, 140 k-points, spin-polarised): from 27 s (bands at 64 k-points) to 85 s (bands at 320 k-points) on 16 vCPUs (AMD EPYC), summing to 5.1 min.", "BoltzTraP2, band interpolation and Boltzmann transport, 3 runs (16 atoms, 8 bands): from 3 s (64 irreducible k-points) to 5 s (357 irreducible k-points) on 4 vCPUs (AMD EPYC), summing to 11 s.", "Together these used 82 vCPU-minutes."]}}